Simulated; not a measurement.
{"formula": "GeIrSe", "space_group": "P2_1", "property": "self-trapping of a carrier as a small polaron", "of": {"carrier": "hole"}, "method": {"name": "r²SCAN supercell at one k-point, searched from several distortions in PBEsol, with the carrier's self-interaction avoided by taking its energy from an orbital of the distorted, neutral cell and its forces from a run with a twentieth of it", "program": "VASP 6.6.1, with our DFT code for the permittivities", "known_error": "In 34 cases in oxides and halides, of which only three were free holes, it agreed with measurement on whether a carrier traps itself."}, "notes": ["Only a few of the crystal's bonds and sites were distorted, so a trap elsewhere isn't ruled out.", "The values leave out spin–orbit coupling.", "The remaining notes are on the crystal's structure and ground state.", "With spin–orbit coupling a gap in r²SCAN is usually too narrow, so it needn't be nearer the real one than the gap without."], "structure": {"cell": {"a": 6.167, "b": 6.13, "c": 6.267, "beta": 113.92}, "sites": [["Ge", "2a", 0.1481, 0, 0.1285], ["Ge", "2a", 0.345, 0.494, 0.4279], ["Ir", "2a", 0.2708, 0.139, 0.5432], ["Ir", "2a", 0.2771, 0.64, 0.0442], ["Se", "2a", 0.1539, 0.7529, 0.6243], ["Se", "2a", 0.3368, 0.2591, 0.9382]], "relaxed_in": "r²SCAN", "starting_structure": "a calculated one from the Alexandria database"}, "values": {"trapping_energy_eV": 0.0}, "ground_state": {"method": "r²SCAN", "program": "our DFT code", "energy_above_hull_meV_per_atom": 43, "magnetic_order": "none"}, "notes_on_the_results": {"notes": ["The supercell has 72 atoms, and its images lie 11.5 Å apart. In that cell, at one mean-value k-point, away from Γ, VASP relaxed six starting distortions with PBEsol, in which none bound the hole, and then the likeliest of them with r²SCAN. In r²SCAN, at that k-point, the undistorted cell's highest filled orbital is 54% on Ir, 24% on Se and 22% on Ge, counting only what lies within spheres about the atoms.", "No self-trapped hole was found. From the likeliest starting structure it spread too far to count as localised in both functionals, even when the forces that it exerts on the atoms were artificially increased. So the trapping energy is given as 0. A large polaron, wider than the cell, isn't ruled out.", "A starting distortion around a single atom was calculated for Ir and Se, and for no other element. A lower state may have been missed, since the starting structures covered none of the two sites of Ge. Much of the valence-band top lies on Ir.", "The remaining notes are on the crystal's structure and ground state.", "The crystal lies 43 meV per atom above another structure of this formula, one built by analogy with a form of IrGeAs, in space group P2_1/c.", "At its size, the gap in r²SCAN is typically 20 to 40% too narrow, by our tests, and can be under half the real one."]}, "run_times": {"this_property": ["Our DFT code, r²SCAN single point (12 atoms, 48 k-points): 11 s on 4 vCPUs (AMD EPYC).", "Our DFT code, r²SCAN DFPT Γ-point phonons, permittivity and Born charges with their ground state (12 atoms, 5×5×5 k-mesh, further k-points of its own for the field's response): 2.1 min on 16 vCPUs (AMD EPYC)."]}}